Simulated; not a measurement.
{"formula": "C18H28N2O2", "space_group": "P-1", "property": "Bader charges", "method": {"name": "r²SCAN+rVV10, with Bader's analysis of the density", "program": "our DFT code", "known_error": "In our tests on over 100 crystals, our DFT code's and VASP's mean charges of an element differed by 0.01 e in the median, and by about 0.3 e at most, in perchlorates, where our DFT code's match a calculation with all the electrons."}, "notes": ["Sites are numbered by element in the order of the structure's list, and are given only where an element's atoms differ by 0.05 e or more.", "A Bader charge is not an oxidation state: in a salt it's usually smaller, and in an alloy it also counts how the atoms share the space.", "Our own script averages the atoms' charges, and gives any maximum of the density on a bond between two like atoms of a non-metal or metalloid to those atoms.", "The remaining notes are on the crystal's structure and ground state.", "In a crystal of molecules, the gap in r²SCAN+rVV10 was typically 35 to 45% narrower than by G₀W₀ in our tests."], "structure": {"cell": {"a": 6.072, "b": 8.109, "c": 8.548, "alpha": 70.68, "beta": 81.69, "gamma": 80.09}, "sites": [["C", "2i", -0.0029, 0.1992, 0.1028], ["C", "2i", 0.0392, 0.1687, 0.2819], ["C", "2i", 0.2156, 0.1691, 0.9972], ["C", "2i", 0.24, 0.2461, 0.4658], ["C", "2i", 0.333, 0.5549, 0.3902], ["C", "2i", 0.3824, 0.2821, 0.0124], ["C", "2i", 0.3776, 0.376, 0.4819], ["C", "2i", 0.4153, 0.2459, 0.1938], ["C", "2i", 0.4548, 0.6761, 0.4098], ["H", "2i", 0.0831, 0.6653, 0.9502], ["H", "2i", 0.1162, 0.7999, 0.6449], ["H", "2i", 0.1009, 0.0279, 0.3401], ["H", "2i", 0.1205, 0.888, 0.8986], ["H", "2i", 0.0751, 0.2597, 0.5352], ["H", "2i", 0.1408, 0.5049, 0.2607], ["H", "2i", 0.1836, 0.1992, 0.8674], ["H", "2i", 0.2866, 0.0295, 0.0419], ["H", "2i", 0.3214, 0.1102, 0.5213], ["H", "2i", 0.3187, 0.4219, 0.9582], ["H", "2i", 0.419, 0.8138, 0.3365], ["H", "2i", 0.4917, 0.1074, 0.2468], ["H", "2i", 0.4696, 0.6707, 0.7932], ["H", "2i", 0.4553, 0.7409, 0.0561], ["O", "2i", 0.1723, 0.6129, 0.2812], ["N", "2i", 0.2025, 0.2779, 0.2916]], "relaxed_in": "r²SCAN+rVV10", "starting_structure": "a measured one from the Crystallography Open Database"}, "values": {"mean_charges_e": {"C": 0.17, "H": 0.05, "O": -1.21, "N": -1.1}, "charges_of_unlike_sites_e": {"C1": 0.03, "C2": 0.34, "C3": 0.02, "C4": 0.33, "C5": 0.53, "C6": 0.02, "C7": -0.01, "C8": 0.33, "C9": -0.03, "H1": 0.0, "H2": 0.02, "H3": -0.01, "H4": 0.01, "H5": 0.07, "H6": 0.61, "H7": 0.02, "H8": -0.01, "H9": 0.0, "H10": -0.01, "H11": 0.04, "H12": -0.02, "H13": 0.02, "H14": 0.03}, "mean_basin_volumes_Å3": {"C": 8.5, "H": 6.4, "O": 16.8, "N": 10.1}}, "ground_state": {"method": "r²SCAN+rVV10", "program": "our DFT code", "energy_above_hull_meV_per_atom": 120, "magnetic_order": "none"}, "notes_on_the_results": {"notes": ["The remaining notes are on the crystal's structure and ground state.", "Its volume ends 8% smaller than in the measured structure from which it began. The calculation leaves out thermal and zero-point expansion."]}, "run_times": {"this_property": ["Our DFT code, r²SCAN+rVV10 single point with Bader charges (50 atoms, 96 k-points): 18 s on 16 vCPUs (AMD EPYC)."]}}